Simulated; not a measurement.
{"formula": "MgAgZn2", "space_group": "Pmmn", "property": "Bader charges", "method": {"name": "r²SCAN, with Bader's analysis of the density", "program": "our DFT code", "known_error": "In our tests on over 100 crystals, our DFT code's and VASP's mean charges of an element differed by 0.01 e in the median, and by about 0.3 e at most, in perchlorates, where our DFT code's match a calculation with all the electrons."}, "notes": ["A Bader charge is not an oxidation state: in a salt it's usually smaller, and in an alloy it also counts how the atoms share the space.", "Our own script averages the atoms' charges, and gives any maximum of the density on a bond between two like atoms of a non-metal or metalloid to those atoms.", "Electrons between the atoms, as in an electride, count as an atom's unless the density has a maximum there."], "values": {"mean_charges_e": {"Mg": 1.58, "Ag": -0.9, "Zn": -0.34}, "mean_basin_volumes_Å3": {"Mg": 5.9, "Ag": 22.5, "Zn": 17.8}}, "structure": {"origin_choice": 2, "cell": {"a": 4.536, "b": 5.694, "c": 4.96}, "sites": [["Mg", "2a", 0.25, 0.25, 0.1509], ["Ag", "2b", 0.25, 0.75, 0.1781], ["Zn", "4e", 0.25, 0.5038, 0.6546]], "relaxed_in": "r²SCAN", "starting_structure": "a calculated one from the Open Quantum Materials Database"}, "ground_state": {"method": "r²SCAN", "program": "our DFT code", "energy_above_hull_meV_per_atom": 41, "magnetic_order": "none"}, "run_times": {"this_property": ["Our DFT code, r²SCAN single point with Bader charges (8 atoms, 672 k-points): 27 s on 4 vCPUs (AMD EPYC)."]}}